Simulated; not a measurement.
{"formula": "LiMnP2S6", "space_group": "C2", "property": "effective masses", "method": {"name": "r²SCAN+rVV10 without spin–orbit coupling or phonons, as the bare bands' conductivity masses, averaged over each edge's carriers at 300 K", "program": "The DFT code and BoltzTraP2 26.3.1"}, "notes": ["The layers lie in the ab plane.", "A carrier's mass is the harmonic mean over directions.", "The distance to the next band is the least at one k-point, among the states within 0.1 eV of the edge.", "The moments are held in their order, which a real crystal may have lost at 300 K. Another order, even of nearly the same energy, can halve or double a heavy mass.", "The remaining notes are on the crystal's structure and ground state.", "r²SCAN+rVV10 can choose the wrong magnetic order, or give one to a crystal that really has none."], "caution": "Some of these results are doubtful; see the notes after them.", "values": {"electron_mass_mₑ": 3.8, "electron_masses_by_direction_mₑ": {"at 2° from [101]": 3.0, "at 6° from [10−1]": 4.0, "along b": 5.0}, "electron_mass_within_layers_mₑ": 4.2, "electron_density_of_states_mass_mₑ": 4.7, "effective_density_of_conduction_states_at_300_K_per_cm3": 2.6e+20, "distance_to_the_next_conduction_band_of_its_spin_eV": 1.15, "hole_mass_mₑ": 1.9, "hole_masses_by_direction_mₑ": {"along b": 1.3, "at 5° from the normal to the ab plane": 1.7, "at 5° from a": 4.5}, "hole_mass_within_layers_mₑ": 2.1, "hole_density_of_states_mass_mₑ": 2.3, "effective_density_of_valence_states_at_300_K_per_cm3": 8.5e+19, "distance_to_the_next_valence_band_of_its_spin_eV": 0.76}, "structure": {"cell": {"a": 5.895, "b": 10.447, "c": 6.692, "beta": 105.3}, "sites": [["Li", "2a", 0, 0, 0], ["Mn", "2a", 0, 0.6736, 0], ["P", "4c", 0.0572, 0.3366, 0.1686], ["S", "4c", 0.2321, 0.5013, 0.252], ["S", "4c", 0.2391, 0.6737, 0.7642], ["S", "4c", 0.2528, 0.8223, 0.2539]], "relaxed_in": "r²SCAN+rVV10", "starting_structure": "a calculated one, made by putting other elements into a structure from the Materials Project or the Crystallography Open Database and relaxing it with the learned potential PET-OMat"}, "ground_state": {"method": "r²SCAN+rVV10", "program": "dft", "energy_above_hull_meV_per_atom": 9, "magnetic_order": "antiferromagnetic"}, "notes_on_the_results": {"notes": ["The gap of these bands, 0.21 eV, is well under HSE06's, 0.84, but HSE06 can overstate the gaps of such compounds, so either may be the nearer.", "The real crystal may be a metal, without these band edges.", "The magnetic cell is twice as large as the crystal's primitive cell. That folds the bands, so the next band can be the same one, brought from another wavevector.", "The remaining notes are on the crystal's structure and ground state.", "Calculated moments can open a gap as narrow as this crystal's in one that is really a metal, as r²SCAN's do in TaSe₂, though a real gap may also be wider."], "on_the_method": {"known_error": "We have no test on magnets or on bands as narrow as its electrons', whose masses depend strongly on the functional, and whose real carriers often hop as small polarons."}}, "run_times": {"this_property": ["r²SCAN+rVV10 single point with band energies, 6 runs (20 atoms, 240 k-points, spin-polarised): from 24 s (bands at 1 k-point) to 2.2 min (bands at 320 k-points) on 16 vCPUs, summing to 8.3 min.", "BoltzTraP2, band interpolation and Boltzmann transport (20 atoms, 4 bands, 432 irreducible k-points): 4 s on 4 vCPUs (Intel Xeon).", "Together these used 2.2 vCPU-hours."]}}